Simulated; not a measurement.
{"formula": "SrWO4", "space_group": "I4_1/a", "property": "the optical frequencies, with the atoms that move in each", "method": {"name": "lattice dynamics at Γ, starting from the crystal as relaxed in r²SCAN+D4", "program": "our DFT code", "run_in": "r²SCAN+D4", "as_run": ["Our DFT code calculated the vibrations at Γ from displacements in r²SCAN+D4, for the relaxed crystal."], "in_general": "The harmonic frequencies at the zone centre of the primitive cell are calculated in the ground state's own method and magnetic order, for a metal or an insulator. They leave out the longitudinal shift, anharmonicity and the rest of the zone, so they can't show that a crystal is stable. Against 15 or more crystals' measurements, r²SCAN's and HSE06's highest frequency was typically 2 or 3% off, more if soft. Our DFT code gives the force constants, or VASP the forces on displaced atoms, from which our own scripts take them. The scripts impose the crystal's symmetry and the acoustic sum rule, and find the modes."}, "notes": ["Our DFT code calculated the vibrations at Γ from displacements in r²SCAN+D4, for the relaxed crystal."], "values": {"lowest_optical_vibration_at_Γ_in_cm⁻¹": 75, "highest_vibration_at_Γ_without_the_longitudinal_shift_in_cm⁻¹": 934}, "structure": {"origin_choice": 2, "cell": {"a": 5.424, "c": 11.892}, "sites": [["Sr", "4a", 0, 0.25, 0.125], ["W", "4b", 0, 0.25, 0.625], ["O", "16f", 0.1417, 0.015, 0.7079]], "relaxed_in": "r²SCAN+D4", "starting_structure": "a calculated one from the Materials Project"}, "notes_on_the_results": {"notes": ["Optical vibrations at Γ in cm⁻¹, each with the element that has the largest share of its kinetic energy: 75 (79% W), 103 (×2, 67% W), 134 (×2, 78% O), 135 (×2, 82% Sr), 144 (70% Sr), 154 (×2, 52% Sr), 166 (93% Sr), 197 (100% O), 243 (100% O), 243 (×2, 92% O), 251 (90% O), 307 (×2, 90% O), 336 (100% O), 336 (99% O), 376 (97% O), 382 (×2, 95% O), 411 (98% O), 414 (100% O), 802 (90% O), 804 (×2, 88% O), 809 (×2, 88% O), 841 (87% O), 932 (100% O), 934 (100% O). In a polar crystal these are the transverse frequencies.", "Each element's frequency in cm⁻¹, if one of its atoms moved in every primitive cell, all in step, with the other atoms held, as a root mean square over sites and directions: Sr 140, W 303 and O 528. The root mean square of all the frequencies at Γ, with the three acoustic ones as zero, is 452 cm⁻¹."]}, "run_times": {"this_calculation": ["Our DFT code, r²SCAN+D4 finite-difference Γ-point phonons with their ground state (12 atoms, 75 k-points): 61 s on 16 vCPUs (AMD EPYC)."]}}